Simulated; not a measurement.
{"formula": "CaLaCoO4", "space_group": "I4mm", "property": "magnetic ground state among collinear orders", "method": {"name": "r²SCAN+U (U = 2.3 eV on Co)", "program": "dft", "known_error": "On oxides and halides with a U in our tests, it told rightly whether a magnet has a net moment or is an antiferromagnet in 158 of 184, missed measured ordered moments by 0.3 μB on average, and gave an order to 10 of 11 that really have none. Its competing phases and elements may have used any of our builds. Put on one zero, their energies agreed within 0.13 meV per atom in nine of ten, but about one magnetic run in fifty ended in another state."}, "notes": ["In a compound of low-spin Fe, Co or Ni without moments, the gap in r²SCAN+U can be too wide as well as too narrow."], "values": {"magnetic_order": "none", "kind_of_order_is_decided_in_this_method": true, "net_moment_μB_per_formula_unit": 0.0}, "structure": {"cell": {"a": 3.758, "c": 12.005}, "sites": [["Ca", "2a", 0, 0, 0], ["La", "2a", 0, 0, 0.2791], ["Co", "2a", 0, 0, 0.6307], ["O", "2a", 0, 0, 0.4728], ["O", "2a", 0, 0, 0.8031], ["O", "4b", 0, 0.5, 0.1372]], "relaxed_in": "r²SCAN+U (U = 2.3 eV on Co)", "starting_structure": "a calculated one from the Alexandria database"}, "ground_state": {"method": "r²SCAN+U", "program": "dft", "energy_above_hull_meV_per_atom": 27}, "notes_on_the_results": {"notes": ["This is the lowest state found from five collinear starts. With the two compared states relaxed and with the full k-points, this state lies 220 meV per Co below parallel spins. Of the final runs with clear moments, the lowest is antiferromagnetic, with moments of up to 2.9 μB, and lies 159 meV per Co above the ground state.", "A run that starts from free atoms' orbitals, with high parallel spins, ends instead in a metal with moments of 1.9 μB. That lies 49 meV per atom above the lowest state that a search of the orbitals finds, with both on a starting guess that a learned potential had relaxed and DFT hadn't."]}}